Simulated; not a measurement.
{"formula": "Nb4SiTe4", "space_group": "Pbam", "property": "surface energy and work function", "of": {"face": "(0 1 0)", "termination": "Te, with Te at 0.35 Å and Nb at 1.59 Å beneath it as cut"}, "method": {"name": "r²SCAN+rVV10 on a slab", "program": "dft", "known_error": "In our r²SCAN tests, work functions were 0.2 eV too low on average and up to 0.7 (37 faces of 16 crystals), and five elements' mean surface energies within 21% of measurement; compounds' are untested."}, "notes": ["The surface stress is rough: in our test on one face of a metal, it went from 0.8 to 1.9 N/m with the mesh and the thickness.", "Layers, chains or molecules can stay where the learned potential left them, with forces under the limit, so the outer atoms' moves are unsure.", "The cut breaks no bond between nearest neighbours.", "The slab is bare and stoichiometric. A learned potential (PET-OMat) chose its cut and starting positions, from which r²SCAN+rVV10 relaxed it. A reconstruction may have been missed, and no other thickness was tried.", "The values leave out spin–orbit coupling."], "caution": "The crystal's structure or ground state is in some doubt; see the notes after the results.", "values": {"surface_energy_J_per_m2": 0.15, "work_function_eV": 5.01, "tensile_surface_stress_averaged_over_directions_N_per_m": 0.1, "outer_atoms_move_out_from_slab_middle_A": {"Te": -0.01}}, "structure": {"cell": {"a": 10.635, "b": 18.392, "c": 4.834}, "sites": [["Nb", "4g", 0.0623, 0.1202, 0], ["Nb", "4g", 0.2091, 0.965, 0], ["Nb", "4h", 0.1038, 0.89, 0.5], ["Nb", "4h", 0.1913, 0.0605, 0.5], ["Si", "4e", 0, 0, 0.25], ["Te", "4g", 0.1764, 0.8124, 0], ["Te", "4g", 0.1711, 0.6033, 0], ["Te", "4h", 0.1034, 0.2065, 0.5], ["Te", "4h", 0.1432, 0.4385, 0.5]], "relaxed_in": "r²SCAN+rVV10", "starting_structure": "a calculated one from the Materials Project", "slab": {"atoms": 36, "thickness_A": 18.4, "surface_cell": {"a": 4.83, "b": 10.63, "gamma": 90.0}}}, "ground_state": {"method": "r²SCAN+rVV10", "program": "dft", "energy_above_hull_meV_per_atom": 0, "magnetic_order": "none"}, "notes_on_the_results": {"notes": ["The remaining notes are on the crystal's structure and ground state.", "The ground state's bands, in r²SCAN+rVV10, touch or overlap only slightly, and that functional can close a real gap."]}, "run_times": {"this_property": ["The learned potential PET-OMat, first guess at the structure, which DFT may not use (36 atoms): 9 s on 4 vCPUs (AMD EPYC).", "The learned potential PET-OMat, screening and relaxations of candidate slabs, 3 runs (at most 112 atoms): from 48 s (1 face) to 8.7 min (12 faces) on 16 vCPUs, summing to 12 min.", "r²SCAN+rVV10 relaxation in a fixed cell, 2 runs (cell with vacuum, 5 steps): 2.0 min (36 atoms, 32 k-points) and 4.1 min (72 atoms, 16 k-points) on 16 vCPUs (Intel Xeon).", "r²SCAN+rVV10 relaxation in a fixed cell (36 atoms, 16 k-points, cell with vacuum, 8 steps): 8 s on one H100 GPU.", "r²SCAN+rVV10 single point, 2 runs (36 atoms, cell with vacuum): 2.4 min (72 k-points) and 4.8 min (36 k-points) on 4 vCPUs.", "r²SCAN+rVV10 single point, 3 runs: from 53 s (36 atoms, 288 k-points) to 2.2 min (72 atoms, 36 k-points, cell with vacuum) on 16 vCPUs, summing to 4.6 min.", "r²SCAN+rVV10 single point (36 atoms, 288 k-points): 6 s on one H100 GPU.", "Together these used 6.4 vCPU-hours and 14 s of an H100.", "These runs were for 3 cuts of its faces together."]}}